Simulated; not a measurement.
{"formula": "AuNb2S6", "space_group": "C2/m", "property": "one free layer's structure and bands, and the energy to peel it off the crystal", "method": {"name": "r²SCAN+rVV10", "program": "dft", "known_error": "In our tests its exfoliation energies lay within the wide scatter of measurements for three crystals and 35% under the one measurement for a fourth, and of gapless layers only graphene has been compared, whose work function it put 0.3 eV too low."}, "notes": ["The layer's values leave out spin–orbit coupling.", "The shortest contact between the crystal's layers is S–S.", "The layer was relaxed with about 14 Å of vacuum between its images, keeping its symmetry, and wasn't tested for distortions or unstable vibrations. Its cell is converged to about 0.3% by its stress, with any steps made between relaxations in fixed cells.", "The space group and the ground state are the bulk crystal's, as are the sizes of the errors in the later notes, though their warnings about the method hold for the layer too."], "values": {"exfoliation_energy_meV_per_Å2": 22.5, "exfoliation_energy_meV_per_atom": 76, "layer_band_gap_eV": 0.0, "layer_states_at_fermi_level_per_eV_per_atom": 0.21, "layer_work_function_eV": 5.36, "layer_magnetic_order": "none", "layer_thickness_between_outermost_nuclei_Å": 3.7, "layer_strain_when_freed_percent": {"least": -0.4, "greatest": 0.0}, "layer_spacing_in_the_crystal_Å": 5.88, "shortest_contact_between_layers_Å": 3.42}, "structure": {"free_layer": {"layer_group_in_its_standard_setting": "c2/m11", "cell": {"a": 3.301, "b": 9.305, "gamma": 100.22}, "columns": ["element", "x", "y", "height_Å"], "atoms": [["Au", 0.0, 0.0, 0.0], ["Nb", 0.3485, 0.697, -0.465], ["Nb", 0.6515, 0.3029, 0.465], ["S", 0.9169, 0.8338, -1.852], ["S", 0.7575, 0.5149, -1.308], ["S", 0.1101, 0.2203, -1.265], ["S", 0.8899, 0.7797, 1.265], ["S", 0.2425, 0.4851, 1.308], ["S", 0.0831, 0.1662, 1.852]], "relaxed_in": "r²SCAN+rVV10"}, "bulk_crystal": {"cell": {"a": 11.951, "b": 3.3, "c": 10.032, "beta": 115.56}, "sites": [["Au", "2a", 0, 0, 0], ["Nb", "4i", 0.3144, 0, 0.705], ["S", "4i", 0.0138, 0, 0.2448], ["S", "4i", 0.2215, 0, 0.1315], ["S", "4i", 0.3405, 0, 0.4585]], "relaxed_in": "r²SCAN+rVV10", "starting_structure": "a calculated one from the Alexandria database"}}, "ground_state": {"method": "r²SCAN+rVV10", "program": "dft", "energy_above_hull_meV_per_atom": 38, "magnetic_order": "none"}, "run_times": {"this_property": ["r²SCAN+rVV10 single point, 12 runs (9 atoms): from 9 s (102 k-points, cell with vacuum) to 40 s (1,224 k-points) on 16 vCPUs (AMD EPYC), summing to 4.8 min.", "r²SCAN+rVV10 relaxation in a fixed cell, 4 runs (9 atoms, 102 k-points, cell with vacuum): from 12 s (4 steps) to 18 s (5 steps) on 16 vCPUs (AMD EPYC), summing to 64 s.", "r²SCAN+rVV10 single point with band energies (9 atoms, 102 k-points, bands at 114 k-points, cell with vacuum): 14 s on 16 vCPUs (AMD EPYC).", "Together these used 98 vCPU-minutes."]}}